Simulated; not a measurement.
{"formula": "Mn2CoRh", "space_group": "Imm2", "property": "Bader charges", "method": {"name": "r²SCAN, with Bader's analysis of the density", "program": "our DFT code", "known_error": "In our tests on over 100 crystals, our DFT code's and VASP's mean charges of an element differed by 0.01 e in the median, and by about 0.3 e at most, in perchlorates, where our DFT code's match a calculation with all the electrons."}, "notes": ["A Bader charge is not an oxidation state: in a salt it's usually smaller, and in an alloy it also counts how the atoms share the space.", "Our own script averages the atoms' charges, and gives any maximum of the density on a bond between two like atoms of a non-metal or metalloid to those atoms.", "Electrons between the atoms, as in an electride, count as an atom's unless the density has a maximum there.", "The remaining notes are on the crystal's structure and ground state.", "r²SCAN puts the magnetic metals Cr, Fe and Co too low in energy beside many of their compounds, so one that has been made can seem unstable, most of all where that element is among its competing phases.", "r²SCAN can give a metal moments that are too large, or that the real one lacks, and can choose the wrong order.", "r²SCAN's large moments on Mn made several metals' volumes over 5% too large in our tests."], "values": {"mean_charges_e": {"Mn": 0.55, "Co": -0.17, "Rh": -0.93}, "mean_basin_volumes_Å3": {"Mn": 11.3, "Co": 12.6, "Rh": 17.5}}, "structure": {"cell": {"a": 3.095, "b": 4.103, "c": 8.315}, "sites": [["Mn", "2a", 0, 0, 0], ["Mn", "2b", 0, 0.5, 0.2421], ["Co", "2a", 0, 0, 0.5032], ["Rh", "2b", 0, 0.5, 0.7585]], "relaxed_in": "r²SCAN", "starting_structure": "a calculated one from the Alexandria database"}, "ground_state": {"method": "r²SCAN", "program": "our DFT code", "energy_above_hull_meV_per_atom": 78, "magnetic_order": "antiferromagnetic"}, "notes_on_the_results": {"notes": ["The remaining notes are on the crystal's structure and ground state.", "The crystal's relaxation began in space group I-4m2 with 4 atoms in the primitive cell, and didn't keep that symmetry."]}, "run_times": {"this_property": ["Our DFT code, r²SCAN single point with Bader charges (8 atoms, 768 k-points, spin-polarised): 37 s on 16 vCPUs (Intel Xeon)."]}}